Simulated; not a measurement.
{"formula": "AgI", "space_group": "P6_3mc", "property": "the band gap in LAK, TASK, mTASK or HLE17, semilocal stand-ins for a hybrid", "method": {"name": "a meta-GGA made for gaps, starting from the crystal as relaxed in r²SCAN+rVV10", "program": "VASP 6.6.1", "settings": {"functional": "TASK"}, "run_in": "TASK", "in_general": "Each meta-GGA is self-consistent on the ground state's structure and magnetic order, without spin–orbit coupling. In our tests against measured gaps, mean errors for s–p semiconductors and wide-gap insulators were: TASK +0.1 and −0.5 eV, mTASK +0.4 and +0.5, LAK −0.2 and −2.4, HLE17 −0.3 and −1.7, and r²SCAN −0.6 and −2.5. All were low for oxides with empty d shells, and TASK averaged −0.7 in oxides and fluorides. VASP gives the levels, and our own scripts find the band edges. Any check in GPAW calls Libxc through a wrapper of our own for LAK and HLE17, and makes some of its PAW files afresh."}, "structure": {"cell": {"a": 4.605, "c": 7.538}, "sites": [["Ag", "2b", "1/3", "2/3", 0], ["I", "2b", "1/3", "2/3", 0.3742]], "relaxed_in": "r²SCAN+rVV10", "starting_structure": "a measured one from the Crystallography Open Database"}, "values": {"band_gap_in_TASK_in_eV": 2.95, "excess_of_the_least_direct_gap_over_the_band_gap_in_TASK_in_eV": 0}, "notes_on_the_results": {"notes": ["Band gap in TASK, by VASP, on the structure that r²SCAN+rVV10 gave: 2.95 eV, direct, at Γ.", "Band gap in r²SCAN+rVV10 itself, by our DFT code in the ground state: 1.79 eV, direct, at Γ."]}, "run_times": {"this_calculation": ["VASP, TASK ground state and band-edge search (4 atoms, 75 k-points): 71 s on 16 vCPUs (AMD EPYC)."]}}